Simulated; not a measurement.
{"formula": "Sr3Pd3In", "space_group": "Cmcm", "property": "relaxed structure and formation energy", "method": {"name": "r²SCAN", "program": "dft", "known_error": "On alloys and other crystals with few anions or none in our tests, it missed measured formation enthalpies by 0.05 eV per atom and volumes by 1.5% on average. Its competing phases and elements may have used any of our builds. Put on one zero, their energies agreed within 0.13 meV per atom in nine of ten, but about one magnetic run in fifty ended in another state."}, "notes": ["A learned potential took the relaxation's first steps, and DFT finished it. No distortion of lower symmetry was looked for, except any that an order of spins or orbitals brings, so the crystal may be unstable against one.", "The hull is built from a list of measured and predicted phases of these elements, in the same method. Most of those were relaxed by a learned potential and then loosely by DFT, which in a few left the potential's cell as it was.", "In our tests the cohesive energies of 22 transition metals missed by 0.4 eV per atom on average, and a compound carries its elements' errors in proportion.", "The states at the Fermi level are averaged over about 0.1 eV.", "A label such as Sr1 counts that element's sites, in the structure's order.", "The formation energy is relative to fcc Sr (ferromagnetic in r²SCAN, unlike the real metal; the moments lower that metal by about 8 meV per Sr atom), fcc Pd (ferromagnetic in r²SCAN, unlike the real metal; the moments lower that metal by about 10 meV per Pd atom) and tetragonal In.", "Our list of phases has no other structure of this formula, so none was compared."], "structure": {"cell": {"a": 4.492, "b": 11.33, "c": 14.557}, "sites": [["Sr", "4c", 0, 0.0105, 0.25], ["Sr", "8f", 0, 0.2887, 0.1058], ["Pd", "4c", 0, 0.7074, 0.25], ["Pd", "8f", 0, 0.4234, 0.5887], ["In", "4a", 0, 0, 0]], "relaxed_in": "r²SCAN", "before_relaxation": {"source": "a calculated one from the Alexandria database", "space_group": "Cmcm", "cell": {"a": 4.47, "b": 11.475, "c": 14.749}, "sites": [["Sr", "4c", 0, 0.013, 0.25], ["Sr", "8f", 0, 0.2908, 0.1061], ["Pd", "4c", 0, 0.7137, 0.25], ["Pd", "8f", 0, 0.421, 0.59], ["In", "4a", 0, 0, 0]]}}, "values": {"formation_energy_eV_per_atom": -0.654, "energy_above_hull_meV_per_atom": 26, "cohesive_energy_eV_per_atom": 3.52, "band_gap_eV": 0.0, "states_at_fermi_level_per_eV_per_atom": 0.52, "unenhanced_sommerfeld_coefficient_mJ_per_K2_per_mol_of_atoms": 1.24, "density_g_per_cm3": 6.25, "volume_Å3_per_atom": 26.46, "magnetic_order": "none", "dimensions_of_bonding": 3, "is_polar": false, "nearest_neighbours_Å": {"Pd–In": 2.73, "Pd–Pd": 2.78, "Sr–Pd": 3.17}, "neighbours": {"Sr1": "7 Pd (2 at 3.17, 4 at 3.33 and 1 at 3.43 Å), 2 In at 3.64 Å and 6 Sr (2 at 3.79 and 4 at 3.97 Å)", "Sr2": "6 Pd at 3.21 to 3.30 Å, 3 In (1 at 3.61 and 2 at 3.63 Å) and 5 Sr (1 at 3.79, 2 at 3.91 and 2 at 3.97 Å)", "Pd1": "2 Pd at 2.78 Å (115° apart) and 7 Sr (2 at 3.17, 4 at 3.21 and 1 at 3.43 Å)", "Pd2": "2 In at 2.73 Å, 2 Pd at 2.78 and 3.11 Å and 6 Sr at 3.22 to 3.33 Å", "In": "4 Pd at 2.73 Å and 8 Sr (2 at 3.61, 4 at 3.63 and 2 at 3.64 Å) [icosahedron]"}, "lowest_mixture_of_other_formulas": [{"formula": "Sr2Pd2In", "space_group": "C2/c", "share_of_atoms": 0.714, "formation_energy_eV_per_atom": -0.71, "structure_is_from": "the Materials Project"}, {"formula": "SrPd", "space_group": "Cmcm", "share_of_atoms": 0.286, "formation_energy_eV_per_atom": -0.606, "structure_is_from": "the Materials Project"}], "energy_above_that_mixture_meV_per_atom": 26}, "notes_on_the_results": {"notes": ["The relaxed crystal is itself among the listed phases, one from Alexandria.", "No lower state came from starting with parallel or opposed spins."]}, "run_times": {"relaxation_and_ground_state": ["The learned potential PET-MAD, first guess at the structure, which DFT may not use (14 atoms): 10 s on 4 vCPUs (Intel Xeon).", "r²SCAN single point, 2 runs (14 atoms): 17 s (96 k-points, light settings) and 31 s (24 k-points, spin-polarised) on 4 vCPUs (AMD EPYC).", "r²SCAN single point, 9 runs: from 10 s (14 atoms, 96 k-points, spin-polarised, light settings) to 36 s (28 atoms, 48 k-points, spin-polarised, light settings) on 16 vCPUs (AMD EPYC), summing to 3.1 min.", "r²SCAN relaxation, 2 runs (14 atoms): 16 s (120 k-points, 5 steps) and 29 s (288 k-points, 4 steps) on 16 vCPUs (AMD EPYC).", "r²SCAN single point with band energies (14 atoms, 180 k-points, bands at 150 k-points): 35 s on 16 vCPUs (AMD EPYC).", "Together these used 75 vCPU-minutes."]}}